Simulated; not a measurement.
{"formula": "C13H9NO2", "space_group": "P2_1", "property": "relaxed structure and formation energy", "method": {"name": "r²SCAN+rVV10", "program": "dft", "known_error": "On molecular and organic crystals with hydrogen in our tests, none with a Hubbard U, it put 14 formation energies 0.1 eV per atom below their measured enthalpies, and made volumes 5% too small, on average. Its competing phases and elements may have used any of our builds. Put on one zero, their energies agreed within 0.13 meV per atom in nine of ten, but about one magnetic run in fifty ended in another state."}, "notes": ["The hull is built from a list of measured and predicted phases of these elements, in the same method. Most of those were relaxed by a learned potential and then loosely by DFT, which in a few left the potential's cell as it was.", "The formation energy leaves out zero-point energy, which matters with so much hydrogen, and in our tests those of compounds rich in N–H bonds lay 0.06 to 0.19 eV per atom below their measured enthalpies.", "The cohesive energy is relative to free atoms, and not to free molecules.", "An organic compound can lie far above the hull and still keep, since its bonds change only over high barriers.", "The groups are judged by their atoms' distances, and leave out bonds to metals.", "A label such as C1 counts that element's sites, in the structure's order.", "The formation energy is relative to graphite, H₂ molecules, O₂ molecules and N₂ molecules.", "Our list of phases has no other structure of this formula, so none was compared.", "In a crystal of molecules, the gap in r²SCAN+rVV10 was typically 35 to 45% narrower than by G₀W₀ in our tests."], "values": {"formation_energy_eV_per_atom": -0.151, "energy_above_hull_meV_per_atom": 192, "cohesive_energy_eV_per_atom": 5.42, "band_gap_eV": 2.48, "gap_is_direct": true, "least_direct_gap_eV": 2.48, "density_g_per_cm3": 1.5, "volume_Å3_per_atom": 9.33, "magnetic_order": "none", "covalent_groups_of_non_metals_per_formula_unit": {"C13H9NO2": 1}, "dimensions_of_bonding": 0, "is_polar": true, "nearest_neighbours_Å": {"H–N": 1.01, "C–H": 1.08, "C–O": 1.24, "C–N": 1.36, "C–C": 1.37}, "neighbours": {"C1 and C8": "3 C at 1.40 to 1.46 Å", "C2, C4, C6, C9, C10, C12 and C13": "1 H at 1.08 Å and 2 C at 1.37 to 1.42 Å (C–C–C 119 to 122°)", "C3, C5 and C7": "1 O at 1.24 to 1.37 Å and 2 C at 1.38 to 1.46 Å", "C11": "1 N at 1.36 Å and 2 C at 1.40 and 1.42 Å", "H1, H2, H3, H4, H5, H7 and H9": "1 C at 1.08 Å", "H6": "1 N at 1.01 Å, facing 1 O at 1.91 Å (N–H···O 149°)", "H8": "1 N at 1.01 Å, facing 1 N at 2.26 Å (N–H···N 163°)", "O1": "2 C at 1.36 and 1.37 Å (120° apart)", "O2": "1 C at 1.24 Å", "N": "2 H at 1.01 Å (120° apart) and 1 C at 1.36 Å"}, "lowest_mixture_of_other_formulas": [{"formula": "C", "share_of_atoms": 0.5}, {"formula": "NH3·H2O", "space_group": "Pbca", "share_of_atoms": 0.28, "formation_energy_eV_per_atom": -0.675}, {"formula": "H2O", "space_group": "R-3", "share_of_atoms": 0.12, "formation_energy_eV_per_atom": -1.067, "structure_is_from": "the Materials Project"}, {"formula": "CH4", "space_group": "I-43m", "share_of_atoms": 0.1, "formation_energy_eV_per_atom": -0.258, "structure_is_from": "the Materials Project"}], "energy_above_that_mixture_meV_per_atom": 192}, "structure": {"cell": {"a": 7.941, "b": 4.698, "c": 12.836, "beta": 103.03}, "sites": [["C", "2a", 0.0289, 0, 0.1858], ["C", "2a", 0.0109, 0.7187, 0.891], ["C", "2a", 0.0795, 0.5828, 0.3431], ["C", "2a", 0.0972, 0.3808, 0.4243], ["C", "2a", 0.105, 0.4082, 0.7668], ["C", "2a", 0.1737, 0.8304, 0.921], ["C", "2a", 0.1979, 0.8726, 0.2145], ["C", "2a", 0.2176, 0.6507, 0.2965], ["C", "2a", 0.2536, 0.241, 0.4575], ["C", "2a", 0.2711, 0.5157, 0.7961], ["C", "2a", 0.3084, 0.7266, 0.8752], ["C", "2a", 0.3736, 0.5038, 0.3308], ["C", "2a", 0.3918, 0.2996, 0.4099], ["H", "2a", 0.0123, 0.8329, 0.5414], ["H", "2a", 0.0916, 0.2992, 0.0737], ["H", "2a", 0.2038, 0.9934, 0.9819], ["H", "2a", 0.2684, 0.0839, 0.5207], ["H", "2a", 0.372, 0.4357, 0.7595], ["H", "2a", 0.4336, 0.2542, 0.1235], ["H", "2a", 0.4786, 0.5544, 0.2927], ["H", "2a", 0.4893, 1.0096, 0.9536], ["H", "2a", 0.5121, 0.1842, 0.4354], ["O", "2a", 0.0783, 0.2075, 0.6878], ["O", "2a", 0.3199, 0.9409, 0.1738], ["N", "2a", 0.4715, 0.8264, 0.911]], "relaxed_in": "r²SCAN+rVV10", "before_relaxation": {"source": "a measured one from the Crystallography Open Database", "space_group": "P2_1", "cell": {"a": 8.084, "b": 4.718, "c": 13.394, "beta": 103.12}, "sites": [["C", "2a", 0.0192, 0, 0.1847], ["C", "2a", 0.023, 0.7064, 0.8922], ["C", "2a", 0.0733, 0.5982, 0.3395], ["C", "2a", 0.0927, 0.4008, 0.4186], ["C", "2a", 0.111, 0.4117, 0.7688], ["C", "2a", 0.1821, 0.8121, 0.9213], ["C", "2a", 0.1868, 0.8787, 0.2153], ["C", "2a", 0.209, 0.6653, 0.2956], ["C", "2a", 0.2464, 0.2709, 0.4525], ["C", "2a", 0.2739, 0.5159, 0.7976], ["C", "2a", 0.3127, 0.7171, 0.8753], ["C", "2a", 0.3636, 0.5265, 0.3316], ["C", "2a", 0.3821, 0.331, 0.4094], ["H", "2a", 0.011, 0.8581, 0.559], ["H", "2a", 0.07, 0.2821, 0.08], ["H", "2a", 0.209, 0.9471, 0.963], ["H", "2a", 0.258, 0.1451, 0.513], ["H", "2a", 0.355, 0.4571, 0.76], ["H", "2a", 0.44, 0.2461, 0.114], ["H", "2a", 0.459, 0.5701, 0.293], ["H", "2a", 0.489, 0.9761, 0.942], ["H", "2a", 0.491, 0.2461, 0.431], ["O", "2a", 0.0838, 0.2162, 0.6915], ["O", "2a", 0.3055, 0.9476, 0.1758], ["N", "2a", 0.4738, 0.8176, 0.9091]]}}, "measured": ["Measured at 296 K: a = 8.084 Å, b = 4.718 Å, c = 13.394 Å and β = 103.12° (Terao et al., Acta Crystallographica C, 1993; COD 2001268). The relaxed volume is 6.2% smaller. In the measured cell, the relaxed fractional coordinates put every atom but H within 0.14 Å of its measured place, and every H within 0.37 Å. A measured place of H is often rough, above all where it was found with X-rays, which hardly see H and put it too near the atom that it is bonded to."], "notes_on_the_results": {"notes": ["DFT reaches this structure both by itself and after a learned potential has taken the relaxation's first steps. No distortion of lower symmetry was looked for, except any that an order of spins or orbitals brings, so the crystal may be unstable against one.", "Its volume ends 6% smaller than in the measured structure from which it began. The calculation leaves out thermal and zero-point expansion.", "The strongest bonds, judged by their lengths, form separate C₁₃H₉O₂N groups, and the shortest contact between those is H–O at 1.91 Å. Between atoms other than H it is O–N at 2.83 Å.", "No moments survive from a start with parallel spins.", "The band gap is direct, at a point near k = (0, 0.45, 0). The valence bands are as high at the zone-boundary point k = (0, 0.5, 0.5), to within 0.01 eV. Here k is in the reciprocal axes of the conventional cell."]}, "run_times": {"relaxation_and_ground_state": ["The learned potential PET-MAD, first guess at the structure, which DFT may not use (50 atoms): 35 s on 4 vCPUs (AMD EPYC).", "r²SCAN+rVV10 single point, 2 runs (50 atoms, 18 k-points, spin-polarised): 15 to 17 s each on 16 vCPUs (AMD EPYC).", "r²SCAN+rVV10 relaxation, 5 runs (50 atoms): from 12 s (24 k-points, 2 steps) to 32 s (18 k-points, 12 steps) on 16 vCPUs (AMD EPYC), summing to 1.9 min.", "r²SCAN+rVV10 single point with band energies, 3 runs (50 atoms, 24 k-points): from 14 s (bands at 32 k-points) to 17 s (bands at 73 k-points) on 16 vCPUs (AMD EPYC), summing to 45 s.", "Together these used 52 vCPU-minutes."]}}